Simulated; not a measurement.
{"capacitor": "A film of polar (Pca2₁) ZrO₂ (001), 8 cation planes thick, at the polar bulk's lattice, between Si-ended CoSi₂(001) electrodes", "model": "It's a periodic stack at 0 K, which starts as one domain with abrupt, coherent interfaces, though the search may move their outermost anions. One slab of the electrode joins the film's top to the next image's bottom, which shorts the capacitor. The cell's area is 26.7 Å², each plane has 2 of the film's cations, and the electrodes are strained onto it. Unless a change is named, the film starts stoichiometric, with each face ending in half of a plane of O, one for each outermost cation. Polarisation is counted from the cubic fluorite's, with every O kept between its two planes of cations.", "method": "Plane-wave PAW DFT in VASP 6.6.1 at 520 eV, with 6 irreducible k-points, Gaussian smearing of 0.15 eV and no spin. For each face the learned potential PET-MAD proposed structures, from a basin-hopping search of the registry and the outermost atoms' places, at one orientation of the electrode. Where it found several low ones, they were ranked by three DFT steps each, in a film of 6 cation planes whose middle was held as in the bulk. The whole stack's atoms and its third cell vector were then relaxed in r²SCAN+rVV10, with PET-MAD proposing the steps. Every other method is a single point on that structure. A barrier is the distance from the Fermi level to the film's band edge, extrapolated to its outermost cations along the straight line of the electrostatic potential at its middle's atoms, whose slope is the field. In a polar (001) fluorite that line is fitted with a tail from each face, which falls to 31% a plane, so its field is the one that the middle would have without the faces' distortions. r²SCAN+rVV10's edges are those of a crystal that repeats the film's middle, on a Γ-centred mesh and without spin–orbit coupling. Each other method's edges are those, moved by its difference from r²SCAN+rVV10 in the bulk. r²SCAN+rVV10, PBEsol, LDA and RPBE, whose gaps are too small, are each self-consistent in the whole stack, as is TASK, whose gap is wider. The values with HSE06's edges keep r²SCAN+rVV10's potential and Fermi level in the stack. The polarisation is the Berry phase of the crystal that repeats the middle, and the displacement field adds the electrons' response to the film's field, by PBEsol's optical permittivity. A layer's offset is null where it lacks a fifth or more of the bulk's anions. A contact is a pair within 1.2 times the sum of its covalent radii, and isn't a bond where anions lie between two metals.", "known_errors": "These ideal interfaces miss our marks against measured ones, which are rough, oxidised and full of defects. Our 52 barriers with HSE06's edges are a mean of 0.6 eV (28%) off, counting three that we couldn't calculate as wholly wrong, and their changes between electrodes 0.47 eV (94%), with 71% of signs right. In GaN the Fermi level always came out too near the valence band, by up to 1.2 eV. In our own tests, HSE06 in the whole stack differed from its edges alone by a mean of 0.15 eV, and by up to 0.7 (25%). An electrode twice as thick moved two stacks' barriers by up to 0.07 eV (3%), and Quantum ESPRESSO matched VASP's PBEsol barriers to a mean of 0.01 eV (under 1%). The barriers' changes on switching also miss our mark. Eight are a mean of 0.7 eV (130%) from measured ones, which is worse than guessing no change. SrRuO₃'s screening length on BaTiO₃ is 2.1 and 3.4 times two measured ones. An electrode twice as thick moved two stacks' changes by 0.05 eV (14 and 10%). Faces of nearly the same energy can have very different barriers, and the search can miss a lower one. Between HfO₂, Hf₀.₅Zr₀.₅O₂ and ZrO₂ on one electrode, beyond the usual shift between those films, 30% of the barriers differed by over 0.25 eV (14% of their mean), and the worst by 2.5 eV, which can reverse the change on switching. So such a difference may come from the face that was found, and not from the film or electrode.", "numerical_checks": "The relaxation took 6 DFT points, and left a largest force of 0.015 eV/Å. With the faces' tails fitted, r²SCAN+rVV10's voltage across the film, as the top's barrier less the bottom's, is 0.06 V, where a plain line gives -0.03. A single point with spin ended with no moment over 0.05 µB. A finer k-mesh moves PBEsol's barriers by up to 0.013 eV (0.3% of its gap), and the voltage across the film from 0.073 to 0.081 V (by 10%).", "the_film's_bulk": {"lattice": "stress-free", "atoms_in_its_cell": 12, "that_cell's_r²SCAN+rVV10_edges_A": [5.269, 5.059, 5.081], "angles_deg": [90.0, 90.0, 90.0], "gaps_eV": {"r²SCAN+rVV10": 4.39, "PBEsol": 3.83, "LDA": 3.79, "RPBE": 3.93, "TASK": 5.1, "HSE06": 5.53}, "the_polar_phase's_r²SCAN+rVV10_polarisation_across_the_film_uC_per_cm2": 54.3, "its_PBEsol_optical_permittivity": 5.43}, "the_electrodes": {"crystal": "fluorite-type CoSi₂", "face": "Si-ended CoSi₂(001)", "r²SCAN+rVV10_bulk_a_b_c_A": [5.307, 5.307, 5.307], "principal_strains_to_fit_the_film_percent": [-0.7, -4.7], "atomic_planes": 7, "atoms_in_its_first_plane": {"Si": 4}}, "on_switching": {"about": "The downward state is the upward one inverted. Each polarity has its own lowest interfaces, so these include any change in their bonding or registry, which a real electrode may not follow. The effective screening length is ε₀ times the barrier's change over the displacement field's, and is negative where that bonding outweighs the imperfect screening.", "either_electrode": {"electron_barrier_with_the_polarisation_pointing_away_less_towards_it_eV": {"r²SCAN+rVV10": -0.06, "PBEsol": -0.07, "LDA": -0.08, "RPBE": -0.07, "TASK": -0.1, "the_methods_agree_in_sign": "yes", "PBEsol_on_a_finer_k-mesh": -0.08}, "r²SCAN+rVV10_effective_screening_length_A": -0.005}}, "polarised_upwards": {"outcome": "It stays polar, with 102% of the bulk's polarisation across its middle.", "between_the_outermost_cation_planes_A": 17.79, "barriers_at_the_bottom_and_top_eV": {"HSE06's edges on r²SCAN+rVV10's line-up": {"for_electrons": [1.77, 1.82], "for_holes": [3.75, 3.69]}, "r²SCAN+rVV10": {"for_electrons": [1.36, 1.42], "for_holes": [3.02, 2.96]}, "PBEsol": {"for_electrons": [1.12, 1.19], "for_holes": [2.69, 2.62]}, "LDA": {"for_electrons": [1.06, 1.14], "for_holes": [2.71, 2.64]}, "RPBE": {"for_electrons": [1.19, 1.26], "for_holes": [2.73, 2.65]}, "TASK": {"for_electrons": [1.66, 1.76], "for_holes": [3.42, 3.32]}, "PBEsol_on_a_finer_k-mesh": {"for_electrons": [1.11, 1.19], "for_holes": [2.7, 2.62]}}, "upward_field_in_the_film_MV_per_cm": {"r²SCAN+rVV10": 0.3, "PBEsol": 0.4, "LDA": 0.4, "RPBE": 0.4, "TASK": 0.6}, "r²SCAN+rVV10_in_the_middle": {"upward_polarisation_of_its_structure_at_no_field_uC_per_cm2": 55.3, "upward_displacement_field_uC_per_cm2": 55.5, "strain_across_the_film_percent": -0.1}, "r²SCAN+rVV10_cation_planes_from_the_bottom": {"height_A": [0.0, 2.53, 5.07, 7.61, 10.15, 12.69, 15.21, 17.79], "cations'_offset_above_their_layer's_anions_A": [null, 0.29, 0.3, 0.3, 0.3, 0.3, 0.29, null], "that_offset_in_the_bulk_A": [0.29, 0.29, 0.29, 0.29, 0.29, 0.29, 0.29, 0.29], "states_at_the_Fermi_level_per_eV_and_cation": [0.046, 0.0058, 0.00024, 1.6e-05, 2.4e-05, 0.00028, 0.0039, 0.12], "cations'_mean_Bader_charge_e": [2.6, 2.68, 2.68, 2.68, 2.68, 2.68, 2.67, 2.3]}, "r²SCAN+rVV10_interfaces": {"bottom": {"outermost_cations_to_the_electrode's_first_plane_A": 2.86, "that_plane's_buckling_A": 0.09, "outermost_non-metals'_heights_beyond_those_cations_A": {"O": [1.23, 1.23]}, "contacts_from_the_film_to_the_electrode": [{"pair": "O–Si", "per_nm2": 7.5, "shortest_and_mean_A": [1.67, 1.67]}, {"pair": "Zr–Si", "per_nm2": 18.8, "shortest_and_mean_A": [3.21, 3.31]}], "Bader_charge_of_the_electrode's_nearer_half_e_per_nm2": 4.2, "outermost_non-metals'_mean_Bader_charges_e": {"O": -1.51}, "search": "Of 192 structures relaxed on PET-MAD, no other was distinct and low enough to try in DFT."}, "top": {"outermost_cations_to_the_electrode's_first_plane_A": 2.32, "that_plane's_buckling_A": 0.06, "outermost_non-metals'_heights_beyond_those_cations_A": {"O": [0.62, 0.63]}, "contacts_from_the_film_to_the_electrode": [{"pair": "O–Si", "per_nm2": 7.5, "shortest_and_mean_A": [1.72, 1.72]}, {"pair": "Zr–Si", "per_nm2": 30.0, "shortest_and_mean_A": [2.83, 2.95]}], "Bader_charge_of_the_electrode's_nearer_half_e_per_nm2": 1.7, "outermost_non-metals'_mean_Bader_charges_e": {"O": -1.5}, "search": "PET-MAD relaxed 192 structures, and DFT tried 2. In J/m² over the chosen one they had 0.00, 0.20 in r²SCAN+rVV10, roughly, and 0.00, 0.10 on PET-MAD."}}, "r²SCAN+rVV10_structure": {"formula": "O32Zr16Si16Co6", "cell_A": [[0.0, 5.059, 0.0], [-5.269, 0.0, 0.0], [-2.486, 0.017, 31.101]], "atoms_x_y_z_A": "Si -1.23 3.79 -5.60; Si -3.86 3.79 -5.59; Si -3.86 1.27 -5.55; Si -1.22 1.25 -5.54; Co -5.19 2.57 -4.14; Co -2.55 5.02 -4.14; Si -1.34 3.69 -2.90; Si -3.96 3.88 -2.90; Si -1.08 1.15 -2.82; Si -3.71 1.38 -2.81; O -4.07 3.92 -1.23; O -1.44 3.68 -1.23; Zr -2.82 2.64 0.00; Zr -0.18 4.96 0.00; O -4.56 1.61 0.68; O -1.92 0.93 0.68; O -3.89 4.00 1.26; O -1.25 3.60 1.26; Zr -2.48 4.99 2.53; Zr -5.12 2.62 2.53; O -3.34 1.64 3.22; O -0.71 0.91 3.23; O -4.06 4.00 3.79; O -1.42 3.61 3.79; Zr -2.81 2.63 5.07; Zr -0.17 4.98 5.07; O -4.59 1.63 5.76; O -1.95 0.91 5.76; O -3.87 4.00 6.34; O -1.24 3.61 6.34; Zr -2.48 4.98 7.61; Zr -5.11 2.63 7.61; O -3.33 1.64 8.30; O -0.70 0.91 8.30; O -4.05 4.00 8.88; O -1.41 3.61 8.88; Zr -2.81 2.62 10.15; Zr -0.17 4.98 10.15; O -4.59 1.65 10.83; O -1.96 0.90 10.83; O -3.87 4.00 11.42; O -1.24 3.60 11.42; Zr -2.47 4.97 12.69; Zr -5.11 2.63 12.69; O -3.31 1.66 13.34; O -0.68 0.89 13.34; O -4.03 4.01 13.97; O -1.40 3.60 13.97; Zr -2.82 2.60 15.21; Zr -0.18 5.01 15.21; O -4.60 1.66 15.85; O -1.96 0.89 15.85; O -1.27 3.59 16.54; O -3.90 4.02 16.55; Zr -5.05 2.74 17.78; Zr -2.41 4.86 17.79; O -1.02 1.21 18.41; O -3.66 1.34 18.42; Si -3.72 3.80 20.07; Si -1.08 3.79 20.07; Si -1.05 1.28 20.13; Si -3.67 1.25 20.13; Co -5.03 0.03 21.38; Co -2.39 2.51 21.38; Si -1.08 3.81 22.80; Si -3.71 3.80 22.80; Si -3.71 1.28 22.83; Si -1.07 1.27 22.83; Co -5.03 2.54 24.18; Co -2.39 0.01 24.18"}}, "run_times": ["r²SCAN+rVV10 relaxation of the film's bulk crystal in VASP (12 atoms): 608 s on 32 vCPUs (AMD EPYC).", "r²SCAN+rVV10, PBEsol, LDA, RPBE, TASK band edges of the film's bulk crystal in VASP (12 atoms): 92 s on 32 vCPUs (AMD EPYC).", "HSE06 band edges of the film's bulk crystal in VASP (12 atoms): 2,387 s on 32 vCPUs (AMD EPYC).", "r²SCAN+rVV10 Berry phases and PBEsol optical permittivity of the film's bulk crystal in VASP (12 atoms): 736 s on 32 vCPUs (AMD EPYC).", "r²SCAN+rVV10 relaxation of an electrode's bulk crystal in VASP (12 atoms): 708 s on 16 vCPUs (AMD EPYC).", "search for an interface's structure with the learned potential PET-MAD, 2 runs (46 atoms): 288 to 318 s each on 32 vCPUs (AMD EPYC).", "first relaxation of a capacitor with the learned potential PET-MAD, 3 runs (58 to 70 atoms): 9 to 24 s each on 8 vCPUs (AMD EPYC, Intel Xeon).", "r²SCAN+rVV10 relaxation of a capacitor in VASP, with steps from PET-MAD, 3 runs (58 to 70 atoms): 555 to 1,204 s each on 32 vCPUs (AMD EPYC).", "r²SCAN+rVV10 single point of a capacitor in VASP, with Bader charges by critic2 (70 atoms): 460 s on 32 vCPUs (AMD EPYC).", "PBEsol, LDA, RPBE single points of a capacitor in VASP (70 atoms): 400 s on 32 vCPUs (AMD EPYC).", "PBEsol single point of a capacitor in VASP (70 atoms): 360 s on 32 vCPUs (Intel Xeon).", "r²SCAN+rVV10 single point of a capacitor with spin in VASP (70 atoms): 974 s on 32 vCPUs (AMD EPYC).", "TASK single point of a capacitor in VASP (70 atoms): 355 s on 32 vCPUs (AMD EPYC).", "r²SCAN+rVV10 band edges and Berry phase of a crystal that repeats the film's middle in VASP (12 atoms): 104 s on 32 vCPUs (AMD EPYC)."]}